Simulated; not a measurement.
{"formula": "C15H9NO3", "space_group": "P-1", "property": "effective masses", "method": {"name": "r²SCAN+rVV10 without spin–orbit coupling or phonons, as the bare bands' conductivity masses, averaged over each edge's carriers at 300 K", "program": "The DFT code and BoltzTraP2 26.3.1", "known_error": "We have no test on crystals of molecules or on bands as narrow as its electrons', whose masses depend strongly on the functional, and whose real carriers often hop as small polarons."}, "notes": ["A carrier's mass is the harmonic mean over directions.", "The distance to the next band is the least at one k-point, among the states within 0.1 eV of the edge.", "A density-of-states mass gives the effective density of states at 300 K, and can lie under the conductivity mass where a band isn't parabolic.", "Values are capped at 50 mₑ. A heavier mass is only rough, and the interpolation's noise can make it far too light.", "Coordinates of k are in the reciprocal axes of the conventional cell.", "The remaining notes are on the crystal's structure and ground state.", "In a crystal of molecules, the gap in r²SCAN+rVV10 was typically 35 to 45% narrower than by G₀W₀ in our tests."], "structure": {"cell": {"a": 6.621, "b": 8.628, "c": 9.923, "alpha": 111.6, "beta": 99.77, "gamma": 92.56}, "sites": [["C", "2i", 0.1214, 0.2947, 0.0329], ["C", "2i", 0.17, 0.3431, 0.1928], ["C", "2i", 0.1846, 0.2213, 0.257], ["C", "2i", 0.1963, 0.5137, 0.2858], ["C", "2i", 0.2141, 0.8093, 0.3367], ["C", "2i", 0.2246, 0.2627, 0.4084], ["C", "2i", 0.2347, 0.5515, 0.4356], ["C", "2i", 0.2504, 0.4334, 0.5008], ["C", "2i", 0.2561, 0.8488, 0.5024], ["C", "2i", 0.2897, 0.5295, 0.659], ["C", "2i", 0.2955, 0.7019, 0.6816], ["C", "2i", 0.3168, 0.4845, 0.7816], ["C", "2i", 0.3243, 0.829, 0.8204], ["C", "2i", 0.3479, 0.6115, 0.9214], ["C", "2i", 0.3509, 0.7803, 0.9402], ["H", "2i", 0.0759, 0.8658, 0.3098], ["H", "2i", 0.0997, 0.3992, 0.9951], ["H", "2i", 0.1563, 0.0911, 0.1807], ["H", "2i", 0.234, 0.167, 0.455], ["H", "2i", 0.3116, 0.3533, 0.7678], ["H", "2i", 0.318, 0.9586, 0.8341], ["H", "2i", 0.3458, 0.8724, 0.3161], ["H", "2i", 0.3669, 0.5803, 0.0186], ["H", "2i", 0.3703, 0.8758, 0.0506], ["O", "2i", 0.1021, 0.1507, 0.9422], ["O", "2i", 0.1844, 0.637, 0.2329], ["O", "2i", 0.2832, 0.9945, 0.5894], ["N", "2i", 0.2619, 0.7139, 0.5427]], "relaxed_in": "r²SCAN+rVV10", "starting_structure": "a measured one from the Crystallography Open Database"}, "values": {"electron_mass_mₑ": 9.9, "electron_masses_by_direction_mₑ": {"at 27° from a": 6.9, "at 11° from [101]": 9.4, "at 15° from the normal to the ac plane": 19}, "electron_density_of_states_mass_mₑ": 5.7, "effective_density_of_conduction_states_at_300_K_per_cm3": 3.4e+20, "conduction_bottom_at": "zone-boundary point k = (0.5, 0, 0)", "distance_to_the_next_conduction_band_eV": 0.05, "hole_mass_mₑ": 2.8, "hole_masses_by_direction_mₑ": {"along b": 1.8, "at 4° from a": 2.1, "normal to the ab plane": "over 50"}, "hole_density_of_states_mass_mₑ": 3.6, "effective_density_of_valence_states_at_300_K_per_cm3": 1.7e+20, "valence_top_at": "Γ", "distance_to_the_next_valence_band_eV": 0.14}, "ground_state": {"method": "r²SCAN+rVV10", "program": "dft", "energy_above_hull_meV_per_atom": 245, "magnetic_order": "none"}, "notes_on_the_results": {"notes": ["Holes, whose edge lies at Γ: 1.75 mₑ along b, 2.06 at 4° from a and 210 normal to the ab plane, with a harmonic mean of 2.83. Their density-of-states mass, with all bands and valleys, is 3.61 mₑ. At the edge's own wavevector, the next band lies 0.26 eV lower. Among the states within 0.1 eV of the edge, that vertical distance falls to about 0.14 eV.", "The remaining notes are on the crystal's structure and ground state.", "Its volume ends 5% smaller than in the measured structure from which it began. The calculation leaves out thermal and zero-point expansion."]}, "run_times": {"this_property": ["r²SCAN+rVV10 single point with band energies, 4 runs (56 atoms, 24 k-points): from 13 s (bands at 61 k-points) to 60 s (bands at 320 k-points) on 16 vCPUs, summing to 2.1 min.", "BoltzTraP2, band interpolation and Boltzmann transport (56 atoms, 5 bands, 287 irreducible k-points): 3 s on 4 vCPUs (AMD EPYC).", "Together these used 34 vCPU-minutes."]}}